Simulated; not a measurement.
{"formula": "Sn6SbTe3S2", "space_group": "C2/m", "property": "optical response and colour of a metal", "method": {"name": "r²SCAN+rVV10", "program": "dft", "known_error": "In our tests on 21 metals, its reflectance near 633 nm missed the measured one by 4 percentage points in the median, but by 19 to 28 in copper, TiN and AuAl₂, and in an earlier test by 38 in VN."}, "notes": ["The spectrum is that of independent particles, without local fields or spin–orbit coupling. The free electrons' damping isn't calculated, but taken as 0.1 eV. The transitions between bands are smeared by 0.1 eV, and their lifetimes, which would smooth peaks and dips, are left out.", "A reflectance is a flat surface's at normal incidence, and the colour is that of its mirror reflection in daylight. They and ε are means over polarisations. The film is free-standing and has that mean ε, and the sunlight is AM1.5G. The sphere is far smaller than the wavelength, and a value for a range is a mean over photon energy.", "The lowest plasmon is taken as the first energy at which ε₁ rises through zero with an ε₂ under 2, or under 5 if that zero is sharp. The strongest peak of energy loss can lie far higher. Over 8 eV ε₁ often grazes zero, so the plasmon can be many eV wide, and another zero could have counted. Its energy hasn't been tested against measurement."], "structure": {"cell": {"a": 7.438, "b": 12.997, "c": 7.477, "beta": 109.55}, "sites": [["Sn", "4i", 0.262, 0, 0.7664], ["Sn", "8j", 0.2471, 0.1712, 0.2274], ["Sb", "2a", 0, 0, 0], ["Te", "2d", 0, 0.5, 0.5], ["Te", "4h", 0, 0.1597, 0.5], ["S", "4g", 0, 0.3257, 0]], "relaxed_in": "r²SCAN+rVV10", "starting_structure": "a calculated one from the Alexandria database"}, "values": {"unscreened_plasma_energy_of_free_electrons_eV": 3.33, "least_unscreened_plasma_energy_over_polarisations_eV": 3.13, "polarisation_of_plasmon_and_onset": "in the direction in which the crystal conducts best", "lowest_plasmon_eV": 15.24, "interband_onset_eV": null, "reflectance_percent": {"450 nm": 68, "550 nm": 70, "633 nm": 68, "650 nm": 67}, "permittivity_at_633_nm": {"ε1": -5.2, "ε2": 47}, "interband_ε2": {"0.5 eV": 32, "0.75 eV": 23, "1 eV": 26, "1.25 eV": 39, "1.5 eV": 47, "2 eV": 45, "3 eV": 16, "5 eV": 3.7}, "plasmonic_quality_−ε1/ε2_at_633_nm": 0.11, "colour_CIELAB": {"L*": 87, "a*": -1, "b*": 1, "C*": 1}, "sunlight_absorbed_by_an_opaque_piece_percent": 36, "daylight_through_a_10_nm_film_percent": 11, "width_of_hyperbolic_range_eV": 0.0, "absorption_of_a_small_sphere_in_water_um2_per_um3": {"400 to 700 nm": 9.1, "700 to 1350 nm": 2.4}, "mean_interband_ε2_from_800_to_2500_nm": 32}, "ground_state": {"method": "r²SCAN+rVV10", "program": "dft", "energy_above_hull_meV_per_atom": 72, "magnetic_order": "none"}, "notes_on_the_results": {"notes": ["The free electrons' plasma energy is 3.33 eV (3.7 at 17° from c, 3.2 at 37° from a and 3.1 along b). The plasmon is given for light polarised in the direction in which the crystal conducts best. That polarisation's ε₁ first rises through zero at 0.70 eV, but with an ε₂ of 33 that is too damped to count as a plasmon. The lowest zero that is sharp, or has little loss, is the plasmon at 15.24 eV.", "Up to 8 eV, the mean ε₂ of the transitions between bands has local peaks of 50 at 1.8 eV and 4.8 at 7.0 eV. For light polarised in the direction in which the crystal conducts best, the ε₂ of the transitions between bands is already over 1 at 0.3 eV, the lowest energy that is looked at, so no onset is given. A clear window, in which it stays under 1 just above the plasmon, is looked for only where the plasmon lies under 5 eV.", "At 633 nm, depending on the polarisation, the reflectance runs from 67 to 70%, a contrast of 3 points.", "The absorption of a small sphere of it in water has no strong, clear peak between 0.5 and 5 eV, but rises to 142 μm² per μm³ by 5 eV. The sphere's plasmon needs ε₁ near −3.5 and a small ε₂.", "From 0.55 eV to 0.70 eV, ε₁ is negative for one polarisation and positive for another, and that is the widest of several such stretches. But to count as hyperbolic it has to be larger in size than ε₂ in both, and no such range is 0.05 eV wide. Within that stretch it comes nearest at 0.58 eV, where ε is −9.6 + 43i at 23° from c and 5.8 + 23i at 43° from a."]}, "run_times": {"this_property": ["r²SCAN+rVV10 single point with independent-particle optics (12 atoms, 192 k-points, 48-point k-mesh for the optics, 173 bands, k·p interpolation between the k-points): 55 s on 16 vCPUs (AMD EPYC)."]}}